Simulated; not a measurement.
{"formula": "ZnTe", "space_group": "P6_422", "property": "orbital make-up of the electronic states", "method": {"name": "r²SCAN+rVV10, with Löwdin's projections of the states", "program": "our DFT code", "known_error": "In our tests on 61 crystals, our DFT code and VASP agreed within 0.05 eV on a centre and 1 point on a share nine times in ten, but another choice of orbitals often changes a share by 10 to 60% of itself, and typically moves a centre by 0.1 eV, or by 0.3 for an early metal's d and 0.7 for a metal's p."}, "notes": ["Our DFT code projects the states on free atoms' orbitals, made orthogonal by Löwdin's method, and our own script averages over energy, so counts and shares are approximate.", "A shell's centre is the mean energy of the middle 80% of its filled states, over all its element's atoms, and its marks are the means around their 10% and 90% points. Its count includes its share of the bonds, so a formally empty shell has one too.", "In our tests against measurement (in arXiv:1505.05245 and arXiv:2007.11150), r²SCAN put the d states of Zn and Cd 1.6 to 3.2 eV too high.", "Energies are from the valence-band top, and states are counted down to −17 eV. A shell may have gaps between its marks, so its centre is a mean and needn't be a level. Weight in a distant band can pull a mark far out, and the centre too.", "The shares of the highest filled and the lowest empty state are means over any states that are degenerate with them. Those within 0.3 eV can differ, since a flatter band nearby can outweigh that state.", "These states are calculated without spin–orbit coupling, which would split Te 5p.", "The remaining notes are on the crystal's structure and ground state.", "Without spin–orbit coupling, a narrow gap in r²SCAN+rVV10 of a compound of Sb, Te, Hg or Tl can be too wide as well as too narrow.", "With spin–orbit coupling a gap in r²SCAN+rVV10 is usually too narrow, so it needn't be nearer the real one than the gap without."], "caution": "Some of these results are doubtful; see the notes after them.", "structure": {"cell": {"a": 4.272, "c": 9.674}, "sites": [["Zn", "3c", 0.5, 0, 0], ["Te", "3d", 0.5, 0, 0.5]], "relaxed_in": "r²SCAN+rVV10", "starting_structure": "a calculated one from the Materials Project"}, "values": {"filled_shells": {"Zn 3d": {"electrons_per_atom": 10.0, "centre_eV": -7.27, "lower_mark_eV": -7.5, "upper_mark_eV": -7.0}, "Te 5s": {"electrons_per_atom": 1.9, "centre_eV": -11.42, "lower_mark_eV": -12.1, "upper_mark_eV": -7.8}, "Te 5p": {"electrons_per_atom": 5.0, "centre_eV": -2.77, "lower_mark_eV": -5.8, "upper_mark_eV": -1.0}}, "shares_within_0.3_eV_of_the_valence_band_top_percent": {"Te 5p": 88, "Zn 3d": 3, "Te 5s": 1, "the rest": 8}, "shares_within_0.3_eV_of_the_conduction_band_bottom_percent": {"Te 5p": 25, "Te 5s": 7, "the rest": 67}, "shares_of_the_highest_filled_state_percent": {"Te 5p": 92, "Zn 3d": 3, "the rest": 6}, "shares_of_the_lowest_empty_state_percent": {"Te 5s": 35, "the rest": 65}}, "ground_state": {"method": "r²SCAN+rVV10", "program": "our DFT code", "energy_above_hull_meV_per_atom": 141, "magnetic_order": "none"}, "notes_on_the_results": {"notes": ["The rest of the states lies in shells that aren't named, such as most elements' outer s, or in no orbital, as between the atoms. At the conduction-band bottom it is so large that the named shells are a poor description. Most metals' empty p shells aren't projected on, so their neighbours' counts and shares take in part of that weight.", "The remaining notes are on the crystal's structure and ground state.", "The crystal's relaxation began in space group P3_121 with 6 atoms in the primitive cell, and ended within 0.03 Å of the higher symmetry of space group P6_422.", "The crystal lies 141 meV per atom above another structure of this formula, a measured one (COD 1540181) in space group F-43m."]}, "run_times": {"this_property": ["Our DFT code, r²SCAN+rVV10 single point with density of states (6 atoms, 147 k-points, 1,350-point k-mesh for the density of states): 11 s on 16 vCPUs (AMD EPYC)."]}}